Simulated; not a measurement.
{"film": "amorphous Ga–Sn–Zn oxide (Ga:Sn:Zn = 1:2:4)", "defect": "one added H", "series": "Added H atoms in amorphous Ga–Sn–Zn oxide (Ga:Sn:Zn = 1:2:4), from site to site", "method": "Plane-wave PAW DFT in our DFT code, at the one k-point (¼, ¼, ¼) and at the film's own fixed lattice. r²SCAN found the structures, with the middle of a smooth cutoff at 330 eV in the searches and then at 540 eV. HSE06, DD-PBE0 and HISS are single points at those structures, at 510 eV. DD-PBE0 has 1/ε∞ = 0.275 of exact exchange, by the film's calculated ε∞, and HISS is a double range-separated hybrid. An even number of electrons was relaxed without spin, and then tested for a lower magnetic state in r²SCAN, but in the hybrids only at saddles with a narrow gap. \"HSE06, relaxed\" is no single point, but has each structure converged again in HSE06. At each charge DFT relaxed starting structures about the site, and for a full shell that stayed there a learned potential proposed more. The lowest form at the site was taken, which needn't be the lowest in the cell. Where hops were searched, it then settled, step by step, into any lower minimum that it reaches with its electrons kept, either over less than 0.2 eV or, if that minimum is no hop away, by a way no higher than its lowest hop. Values are for the settled form unless they say otherwise. H was searched throughout one sphere, of radius 3.5 Å about an O, so its forms lie at different places. At +1 it's a hydroxyl. At −1 it was searched as H⁻ on metal, and separately as a hydroxyl beside two electrons that metals trap within 4.2 Å of the H, and a level takes the lower of those in each method unless it says otherwise. That second search mostly began by drawing two metals together as the O between them made way, or by making room for a lone pair on any Sn, Sb or Ge. It had no learned potential, hops or settling, so how fast its form arises is unknown, and charge 0 wasn't started from it. A formation energy has the Fermi level at the conduction edge, counts O from ½O₂ and H from ½H₂ at rest, and has Kumagai and Oba's correction for a charge's images. A level (q/q′) is the Fermi level at which those charges tie. Levels are counted from the same method's conduction edge in the perfect cell, with its atoms at rest, so a negative one is in the gap and a positive one in the band. That edge is at Γ, from a 2×2×2 mesh. Electrons that spread over more than a quarter of the atoms are the band's, and give no value. Atoms' shares and charges, lengths and harmonic wavenumbers are r²SCAN's. A free energy adds the ideal gas and three modes for each atom that comes or goes, and no other change in the film's vibrations or edges. To see whether the glass itself had relaxed, each full shell's form was undone, with any missing O put back in the best of up to 25 holes. A form one hop away wasn't, and may include such a gain. It's the end of one of the lowest few hops, and others may end lower. A metal counts as bonded to O and to H within 2.35 and 2.2 Å for Ga, 2.6 and 2.35 Å for Sn and 2.5 and 2.25 Å for Zn. A bond to O is broken or made if it passes that by 0.15 Å on both sides. Coordinates are in Å from the O, the vacant site, the H or the middle of two H.", "film's_making": "The film is modelled by 6 cubic and periodic cells of 165 atoms, with no surface and no hydrogen of their own. They're fully oxidised (Ga at +3, Sn at +4, Zn at +2), so no cation dopes them, and they have no carriers. A learned potential cooled each from a melt, at 30 K/ps from 1,900 to 700 K, at no pressure. Its cations began mixed at random, and cells so small can't show whether they would separate. r²SCAN relaxed the cells to zero pressure, though a cube keeps a shear stress, mostly of 1 to 2 GPa, and aged them: it put a vacancy (neutral, and +2) or a proton at each O, or a hydride beside each metal atom, relaxed, undid that and relaxed again, and kept forms that were over 0.04 eV lower with no O–O or metal–metal bond. A wider search can still find lower ones. A sputtered or ALD film isn't made so, and its structure may differ.", "known_errors": "A random sample of defects was repeated, across some tens of amorphous oxides of In or Sn with various other cations. At the same structures, 34 r²SCAN levels differed in VASP by 0.03 eV, and 70 formation energies by 0.05 (root mean squares; 2 and 4% of the gap). From each method's conduction edge, 136 levels lay on average 0.53 eV higher in r²SCAN than in the RPA with G₀W₀'s edge, and 0.38 higher in HSE06 (20 and 14% of G₀W₀'s gap). DD-PBE0's and HISS's differed from the RPA's by 2 and 4% of it (root mean squares), though their gaps are 19 and 23% wider. None of those was a one-electron level, or that of a hydroxyl's own search. At 16 sites in ten oxides with other cations than In, Ga and Zn, about 50% more starts were added to r²SCAN's search for a hydroxyl at −1. Fourteen kept their energy within 0.05 eV. One came out 0.09 eV higher, and one 0.74 lower, which lowers its level by about a third of r²SCAN's gap. The following tests are of the same methods in amorphous In–Ga–Zn oxides. At 34 sites r²SCAN's search was repeated with twice the effort and another seed. Of their 60 forms, 49 kept their energy within 0.05 eV. Seven came out lower, by up to 0.4 eV (about 30% of r²SCAN's gap), and four higher, by up to 0.75. Forms in five compositions were relaxed again in cells eight times as large, in r²SCAN at the lower cutoff and with no new search. Some bare vacancies then gave their electrons to the band, and fell by 0.4 to 1.5 eV (30% of r²SCAN's gap or more), so the small cell can hold forms that a film wouldn't. They were all three neutral ones whose filled level lay within 0.3 eV of the conduction edge, three of 13 from there to 0.7, and seven of nine at +1 within 0.6, but none of 13 deeper forms. With electrons kept at the defect, 39 levels moved by 0.05 eV (root mean square; 4% of that gap), and 81 formation energies by 0.06, but 20 others, in which more than five atoms move over 0.5 Å, by 0.18 (15%). Those tests were made before the hydroxyl was searched at −1. With about twice the starts its energy stayed within 0.05 eV at 17 of 24 sites, fell at six, by up to 0.3 eV (about 25% of r²SCAN's gap), and rose at one, by 0.4. A site then also starts from the whole cell's other minima, which lowered about one in eight, by a median of 0.3 eV and up to 1.2. Others may be missed by as much. In cells eight times as large, 20 forms with two electrons trapped beside one H were relaxed again too. Five of the nine whose filled level lay over r²SCAN's conduction edge or within 0.3 eV of it gave them to the band, but none of 11 deeper ones. With their electrons kept, their levels moved by 0.05 eV (root mean square; 3% of r²SCAN's gap). With the hydroxyl, 13 r²SCAN levels differed in VASP by 0.02 eV (2% of the gap), and 11 lay on average 0.57 eV over the RPA's, HSE06's 0.36 over, DD-PBE0's 0.04 under and HISS's 0.06 over (19, 12, 1 and 2% of G₀W₀'s gap). The correction for images puts its whole charge at the H, which by a model of two point charges lowers its level by about 0.02 eV.", "lab_check": "Nothing that this method gives for defects in this film has been checked against measurements. Against six measured amorphous oxides with Sn or Mg, HSE06's gaps were on average 31% too narrow, and HISS's and DD-PBE0's 12 and 15% off (root mean squares). What follows is of the same method in oxides of In, Ga and Zn alone. We found no measured thermodynamic level or formation energy of this defect in an amorphous film, so those and their trends with composition are unchecked. r²SCAN and HSE06 make H a shallow donor in crystalline ZnO, In₂O₃ and β-Ga₂O₃, as H or muonium is observed to be, while DD-PBE0 and HISS put its (+1/−1) level 0.3 eV under β-Ga₂O₃'s conduction edge. In dense amorphous InGaZnO₄ each method makes the lowest H⁺ stabler than the lowest H⁻ up to the conduction edge, in all eight cells, and in HSE06 no neutral atom was stable at any of 58 sites, as measured carriers and muons imply. A hydroxyl beside two trapped electrons, which was searched after that check, is stabler than the cell's lowest H⁺ at the edge in one of them in DD-PBE0 and HISS, and in none in r²SCAN or HSE06. With no bar set, H⁻'s filled level there (at the 50 or so sites where it stood out from the valence band) was on average 27% shallower in HSE06 than a measured state that grows with H but may be OH's, and 3 to 6% deeper in HISS and DD-PBE0. Five of hydrogen's harmonic wavenumbers in crystalline ZnO and In₂O₃ were 5.3% from measured ones in r²SCAN (root mean square, with the stretches' anharmonicity taken out), which just misses our bar of 5%. HSE06's gap of amorphous InGaZnO₄ is 21% under measured ones, and DD-PBE0's and HISS's are 8 to 9% over.", "cell": {"atoms": "Ga10 Sn20 Zn40 O95", "side_Å": 12.68, "film's_density_g/cm³": 5.86}, "site": "cell 1, site 106, an O that was chosen at random, apart from its cell's others", "cell's_gap_eV": {"r²SCAN": 1.18, "HSE06": 2.3, "DD-PBE0": 3.24, "HISS": 3.2, "HSE06, relaxed": 2.36}, "calculated_static_permittivity_in_the_correction": 13.1, "charges": [{"charge": "+1", "starting_structures": "55, of which 9 went to another place or bonding", "hydrogen_is": "a hydroxyl", "hydrogen": [{"nearest_O_Å": 0.983, "next_O_Å": 1.82, "between_those_O_Å": 2.76, "nearest_O's_metals": "Ga at 1.90 Å (4 O), Zn at 1.91 Å (4 O)", "Bader_charge_e": 0.62}], "from_the_chosen_site_Å": 2.72, "film's_change": {"furthest_move": "O by 1.08 Å", "move_over_0.5_Å": "4 O, 1 Sn and 1 Zn", "bonds_broken": "1 Sn–O and 1 Zn–O", "bonds_made": "2 Sn–O and 4 Zn–O"}, "atoms_within_3.5_Å_xyz": "H 0.00 0.00 0.00; O 0.60 -0.55 -0.55; O -0.51 1.36 1.10; Zn 1.38 0.73 -1.74; Ga 1.81 -1.35 0.68; O -2.42 -0.41 -0.14; O 0.96 -1.00 2.29; O -1.03 1.22 -2.32; Zn -2.36 1.47 0.60; O 1.39 2.59 -0.92; Sn 0.05 0.80 3.00; Sn -2.38 -0.20 -2.09; Sn 0.79 2.98 0.92; O 3.21 -0.07 0.64; O 1.76 1.78 2.36", "H's_wavenumbers_cm⁻¹": [3383, 1153, 786], "formation_energy_eV": {"r²SCAN": -1.09, "HSE06": -0.88, "DD-PBE0": -0.5, "HISS": -0.52, "HSE06, relaxed": -0.84}, "of_which_the_images'_correction_in_r²SCAN_eV": 0.13}, {"charge": "0", "searched_without": "any start from the hydroxyl beside trapped electrons, which with one electron may be a form too, and the lowest", "starting_structures": "2, of which 1 trapped their charge elsewhere in the film and 1 gave electrons to the conduction band", "no_form": "r²SCAN found none here, and the hybrids weren't tried."}, {"charge": "−1", "searched_as": "H⁻ on metal", "starting_structures": "45, of which 8 went to another place or bonding and 8 gave electrons to the conduction band", "hydrogen_is": "H on metal", "hydrogen": [{"nearest_O_Å": 2.497, "its_metals": "Zn at 1.76 Å (3 O), Sn at 1.77 Å (4 O)", "Bader_charge_e": -0.41}], "from_the_chosen_site_Å": 3.46, "film's_change": {"furthest_move": "O by 1.51 Å", "move_over_0.5_Å": "2 O and 1 Zn", "bonds_broken": "2 Sn–O and 3 Zn–O", "bonds_made": "1 Ga–O and 1 Zn–O"}, "atoms_within_3.5_Å_xyz": "H 0.00 0.00 0.00; Zn -0.85 -1.52 0.24; Sn -0.23 1.76 0.05; O -1.19 -1.51 -1.60; O 1.70 1.64 0.85; O 0.90 -2.45 0.49; O -1.45 1.56 -1.65; O -1.32 1.78 1.68; O -1.83 -1.67 1.85; Zn -2.09 0.22 2.35; O 1.00 0.13 -2.99; Zn 2.89 -1.29 -0.29; Sn -1.15 0.07 -3.01; O 2.91 -0.87 1.64", "H's_wavenumbers_cm⁻¹": [1812, 842, 592], "formation_energy_eV": {"r²SCAN": 1.16, "HSE06": 1.01, "DD-PBE0": 0.59, "HISS": 0.57, "HSE06, relaxed": 0.96}, "of_which_the_images'_correction_in_r²SCAN_eV": 0.13, "a_lower_form_one_hop_away": {"hop": "from H on metal to a hydroxyl", "barrier_in_r²SCAN_eV": 0.49, "formation_energy_eV": {"r²SCAN": 0.73, "HSE06": 0.5, "DD-PBE0": 0.08, "HISS": 0.15, "HSE06, relaxed": 0.44}}, "to_add_for_a_free_energy_eV": {"for its H, against 0.05 bar of H₂": {"100 °C": 0.32}}}, {"charge": "−1", "searched_as": "a hydroxyl beside two trapped electrons", "starting_structures": "115, of which 23 went to another place or bonding, 44 gave electrons to the conduction band and 3 trapped their charge elsewhere in the film", "hydrogen_is": "a hydroxyl", "hydrogen": [{"nearest_O_Å": 1.001, "next_O_Å": 1.6, "between_those_O_Å": 2.6, "nearest_O's_metals": "Ga at 1.91 Å (4 O), Zn at 1.93 Å (5 O)", "Bader_charge_e": 0.62}], "trapped_electrons": {"of_the_highest_filled_level": "Sn with 3 O has 27% (and gains 0.99 e), Zn with 3 O has 11% (and gains 0.17 e)", "closest_of_those_metals": "Sn–Zn at 2.74 Å, against 3.50 in the perfect film"}, "from_the_chosen_site_Å": 2.84, "film's_change": {"furthest_move": "O by 1.41 Å", "move_over_0.5_Å": "10 O, 3 Zn, 1 Sn and 1 Ga", "bonds_broken": "1 Ga–O, 3 Sn–O and 2 Zn–O", "bonds_made": "1 Ga–O, 3 Sn–O and 4 Zn–O"}, "atoms_within_3.5_Å_xyz": "H 0.00 0.00 0.00; O 0.51 -0.60 -0.62; O -0.70 1.10 0.93; Zn 1.06 0.60 -2.02; Ga 1.75 -1.53 0.51; O 0.83 -1.25 2.10; Sn -1.78 -0.83 -2.11; Sn -0.08 0.52 2.83; Sn 0.56 2.74 0.71; Zn -2.60 1.24 0.38; O -1.15 1.07 -2.46; O 1.28 2.41 -1.10; O -2.96 -0.44 -0.51; O 1.60 1.52 2.11; O 3.18 -0.23 0.46", "H's_wavenumbers_cm⁻¹": [2971, 1249, 1007], "trapped_electrons'_Kohn–Sham_level_eV": {"r²SCAN": -0.68, "HSE06": -1.4, "DD-PBE0": -2.27, "HISS": -2.02, "HSE06, relaxed": -1.43}, "formation_energy_eV": {"r²SCAN": -0.07, "HSE06": -0.25, "DD-PBE0": -0.64, "HISS": -0.47, "HSE06, relaxed": -0.3}, "of_which_the_images'_correction_in_r²SCAN_eV": 0.04, "relaxed_at_+1,_in_r²SCAN_at_the_lower_cutoff": {"over_the_form_given_at_+1_eV": 0.92, "film's_furthest_atom_from_its_first_place_Å": 1.39}}], "level_(+1/−1)_from_the_conduction_edge_eV": {"r²SCAN": 0.51, "HSE06": 0.31, "DD-PBE0": -0.07, "HISS": 0.03, "HSE06, relaxed": 0.27}, "that_level_with_each_form_at_−1_eV": {"searched as H⁻ on metal": {"r²SCAN": 1.13, "HSE06": 0.94, "DD-PBE0": 0.54, "HISS": 0.55, "HSE06, relaxed": 0.9}, "searched as a hydroxyl beside two trapped electrons": {"r²SCAN": 0.51, "HSE06": 0.31, "DD-PBE0": -0.07, "HISS": 0.03, "HSE06, relaxed": 0.27}}, "that_level_with_the_lower_forms_one_hop_away_eV": {"r²SCAN": 0.51, "HSE06": 0.31, "DD-PBE0": -0.07, "HISS": 0.03, "HSE06, relaxed": 0.27}, "stable_charge_at_the_conduction_edge,_before_any_hop": {"r²SCAN": "+1", "HSE06": "+1", "DD-PBE0": "−1", "HISS": "+1", "HSE06, relaxed": "+1"}, "those_methods_agree_on_it": false, "notes": ["At charge +1, the film doesn't go back once the defect is undone, but in r²SCAN stays 0.06 eV over where it began.", "In the first form at −1, the film doesn't go back once the defect is undone, but in r²SCAN stays 0.95 eV over where it began.", "In the second form at −1, the film doesn't go back once the defect is undone, but in r²SCAN stays 1.10 eV over where it began."], "note_on_the_runs": "A run of rough relaxations has up to four, with the time of all and the steps of the longest.", "run_times": ["rough r²SCAN relaxations of a search, in our DFT code, 64 runs (165 to 166 atoms): 95 to 2,307 s each on 4 vCPUs (AMD EPYC, AMD EPYC 9755, Intel Xeon).", "relaxations with a learned potential, and not DFT, 2 runs (166 atoms): 6 to 8 s each on one shared H100.", "r²SCAN relaxation and single point, in our DFT code, 7 runs (165 to 166 atoms): 173 to 327 s each on 8 vCPUs (AMD EPYC, AMD EPYC 9755, Intel Xeon).", "single points in HSE06, DD-PBE0, HISS, with the search for lower states, in our DFT code, 3 runs (166 atoms): 42 to 59 s each on one H100.", "HSE06 relaxation and single point, in our DFT code, 4 runs (165 to 166 atoms): 22 to 39 s each on one H100.", "r²SCAN force constants by finite differences, in our DFT code, 3 runs (166 atoms): 290 to 351 s each on 8 vCPUs (AMD EPYC, AMD EPYC 9755).", "the molecule H₂ in each method, in our DFT code (2 atoms): 149 s on 8 vCPUs (AMD EPYC).", "single points in HSE06, DD-PBE0, HISS, with the search for lower states, in our DFT code (165 atoms): 678 s on 16 vCPUs (AMD EPYC).", "single points in r²SCAN, HSE06, DD-PBE0, HISS, with the search for lower states, in our DFT code (165 atoms): 149 s on one H100.", "single points in HSE06, with the search for lower states, in our DFT code (165 atoms): 39 s on one H100."]}